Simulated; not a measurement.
{"formula": "Ca6Si2O", "space_group": "Fm-3m", "property": "Seebeck coefficient against doping and temperature", "of": {"carriers": "holes"}, "method": {"name": "Boltzmann equation at a constant relaxation time, on HSE06's bands with spin–orbit coupling, as our own script fitted them to its levels and r²SCAN's", "program": "The DFT code and BoltzTraP2 26.3.1", "known_error": "In our tests on 16 doped crystals with gaps under 1 eV in r²SCAN, it missed 66 measured coefficients by 20 μV/K in the median, and nine in ten by under 70."}, "notes": ["BoltzTraP2 interpolated the bands from 108 k-points that symmetry leaves distinct, and misses further points near the edges by about 2 meV.", "Each mass is that of one parabolic band with as many holes and the same conductivity or Seebeck coefficient. Those are of the holes alone, and count the undoped crystal's own among them.", "While one sign of carrier conducts, the coefficient depends on how the relaxation time changes with energy, and not on its length. The second set of values has scattering in proportion to the density of states, which in doped crystals missed measurements by more, nearly always falling short, and sometimes had the wrong sign.", "Doping only moves the Fermi level in the static crystal's bands, which is crude at 10²¹ per cm³. Phonon drag and polarons are left out, and whether the crystal can be so doped or so heated isn't calculated."], "caution": "Some of these results are doubtful; see the notes after them.", "structure": {"cell": {"a": 9.538}, "sites": [["Ca", "24e", 0.2462, 0, 0], ["Si", "8c", 0.25, 0.25, 0.25], ["O", "4a", 0, 0, 0]], "relaxed_in": "r²SCAN", "starting_structure": "a calculated one from the Alexandria database"}, "values": {"net_doping_per_cm3": [1e+18, 1e+19, 1e+20, 1e+21], "seebeck_coefficient_microvolt_per_K": {"300 K": [645, 447, 256, 97], "600 K": [640, 545, 349, 164], "900 K": [-276, 305, 393, 204]}, "seebeck_coefficient_with_scattering_by_density_of_states_microvolt_per_K": {"300 K": [558, 360, 170, 30], "600 K": [-279, 454, 287, 124], "900 K": [-404, -407, 280, 192]}, "conductivity_over_relaxation_time_1e18_per_ohm_m_s": {"300 K": [0.031, 0.3, 2.9, 19], "600 K": [0.019, 0.18, 1.7, 14], "900 K": [0.21, 0.19, 1.4, 12]}, "undoped_seebeck_coefficient_microvolt_per_K": {"600 K": -463, "900 K": -325}, "undoped_seebeck_coefficient_with_scattering_by_density_of_states_microvolt_per_K": {"600 K": -594, "900 K": -387}, "undoped_conductivity_over_relaxation_time_1e18_per_ohm_m_s": {"600 K": 0.014, "900 K": 0.25}, "undoped_carriers_of_each_sign_per_cm3": {"600 K": 9.8e+16, "900 K": 2.1e+18}, "fermi_level_below_the_valence_band_top_eV": {"300 K": [-0.13, -0.07, -0.01, 0.07], "600 K": [-0.34, -0.22, -0.1, 0.04], "900 K": [-0.48, -0.38, -0.2, -0.01]}, "conductivity_mass_in_electron_masses": {"300 K": [0.92, 0.93, 0.99, 1.5], "600 K": [1.6, 1.6, 1.6, 2.0], "900 K": [2.1, 2.1, 2.1, 2.3]}, "seebeck_mass_in_electron_masses": {"300 K": [3.2, 3.2, 3.3, 3.5], "600 K": [3.5, 3.5, 3.5, 3.5], "900 K": [3.4, 3.4, 3.4, 3.3]}, "highest_power_factor_over_relaxation_time_1e10_W_per_m_K2_s": {"300 K": 23, "600 K": 39, "900 K": 51}, "doping_at_that_power_factor_per_cm3": {"300 K": 3e+20, "600 K": 8e+20, "900 K": 1e+21}, "seebeck_coefficient_at_that_power_factor_microvolt_per_K": {"300 K": 170, "600 K": 178, "900 K": 204}, "gap_of_these_bands_eV": 0.73}, "ground_state": {"method": "r²SCAN", "program": "dft", "energy_above_hull_meV_per_atom": 89, "magnetic_order": "none"}, "notes_on_the_results": {"notes": ["The bands are r²SCAN's, corrected by a fit to HSE06's own levels at 43 k-points. Near the edges the fit misses a point that is left out of it by about 3 meV, on average.", "The bands have a gap of 0.73 eV, against a gap of 0.46 eV in r²SCAN with spin–orbit coupling.", "Within 0.3 eV of their top, the valence bands have maxima at a point near k = (0.15, 0.15, 0.15) (8 valleys) and at Γ (one valley, 0.08 eV lower). Here k is in the reciprocal axes of the conventional cell. Valleys with a barrier of under 15 meV between them count as one.", "The undoped crystal's own electrons and holes change the coefficient by 10 μV/K or more up to 10¹⁸ per cm³ at 600 K and up to 10¹⁹ at 900 K, and the second set's often at heavier doping and lower temperature too. Those values, of which some even have their sign reversed, hang on the gap, and on giving electrons and holes the same relaxation time.", "The undoped values hang on the gap, and the coefficient above all on the assumption that electrons and holes have the same relaxation time. At 600 K they hold only for a perfect crystal, since a real one's defects can outnumber so few carriers. At 300 K the gap is too wide for the sums to give them.", "The highest power factor is sought among the dopings of 10¹⁷ to 10²¹ per cm³ that give the coefficient the carriers' own sign, and leave the Fermi level within 0.5 eV of the gap. At 900 K it is still rising at one of those limits.", "The remaining notes are on the crystal's structure and ground state.", "Another structure of this formula, one from Alexandria in space group P2_1/c, lies 22 meV per atom below the crystal.", "In r²SCAN, a gap as narrow as this crystal's is often half the real one, or less."]}, "run_times": {"this_property": ["r²SCAN+SOC single point with band energies, 4 runs (9 atoms, 5×5×5 k-mesh): from 5 s (bands at 16 k-points) to 20 s (bands at 69 k-points) on 16 vCPUs, summing to 48 s.", "r²SCAN+SOC single point with band energies, 2 runs (9 atoms, 5×5×5 k-mesh, bands at 4 k-points): 11 to 12 s each on 4 vCPUs (AMD EPYC).", "Gaussian-process model of a hybrid's correction to the bands, 3 runs: 1 s each on 4 vCPUs, summing to 3 s.", "HSE06+SOC single point with band energies, 2 runs (9 atoms, 3×3×3 k-mesh, light settings): 55 s (bands at 17 k-points) and 67 s (bands at 22 k-points) on 16 vCPUs (AMD EPYC).", "BoltzTraP2, band interpolation and Boltzmann transport (9 atoms, 12 bands, 108 irreducible k-points): 9 s on 4 vCPUs (AMD EPYC).", "BoltzTraP2, band interpolation and search for valleys (9 atoms, 12 bands, 108 irreducible k-points): 7 s on 4 vCPUs (AMD EPYC).", "Together these used 48 vCPU-minutes."]}}